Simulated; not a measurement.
{"formula": "Rb4Y3NpS8", "space_group": "R-3m", "property": "Bader charges", "method": {"name": "r²SCAN+rVV10, with Bader's analysis of the density", "program": "our DFT code", "known_error": "In our tests on over 100 crystals, our DFT code's and VASP's mean charges of an element differed by 0.01 e in the median, and by about 0.3 e at most, in perchlorates, where our DFT code's match a calculation with all the electrons."}, "notes": ["A Bader charge is not an oxidation state: in a salt it's usually smaller, and in an alloy it also counts how the atoms share the space.", "Our own script averages the atoms' charges, and gives any maximum of the density on a bond between two like atoms of a non-metal or metalloid to those atoms.", "The values leave out spin–orbit coupling.", "The remaining notes are on the crystal's structure and ground state.", "A partly filled 5f shell has several states in r²SCAN, and a calculation can end in one that is up to 0.1 eV per atom above the lowest, with another gap and another ranking of the magnetic orders.", "The ground state's moments on neptunium are the spins alone, without the orbital moments that spin–orbit coupling brings. The real moments on neptunium, and their order, may be quite different, or they may vanish.", "r²SCAN puts the filled 5f levels of neptunium too high and the empty ones too low, so the real gap may be much wider than r²SCAN's.", "With spin–orbit coupling a gap in r²SCAN+rVV10 is usually too narrow, so it needn't be nearer the real one than the gap without.", "r²SCAN+rVV10 can choose the wrong magnetic order, or give one to a crystal that really has none."], "caution": "The crystal's structure or ground state is in some doubt; see the notes after the results.", "structure": {"cell": {"a": 8.16, "c": 22.809}, "sites": [["Rb", "3a", 0, 0, 0], ["Rb", "9e", 0.5, 0, 0], ["Y", "9d", 0.5, 0, 0.5], ["Np", "3b", 0, 0, 0.5], ["S", "6c", 0, 0, 0.2312], ["S", "18h", 0.1637, 0.8363, 0.1018]], "relaxed_in": "r²SCAN+rVV10", "starting_structure": "a calculated one from the Alexandria database"}, "values": {"mean_charges_e": {"Rb": 0.8, "Y": 2.04, "Np": 1.9, "S": -1.4}, "mean_basin_volumes_Å3": {"Rb": 27.3, "Y": 14.7, "Np": 21.1, "S": 33.0}}, "ground_state": {"method": "r²SCAN+rVV10", "program": "our DFT code", "energy_above_hull_meV_per_atom": 2, "magnetic_order": "ferromagnetic", "kind_of_order_is_decided_in_this_method": false}, "notes_on_the_results": {"notes": ["The remaining notes are on the crystal's structure and ground state.", "The magnetic order is undecided, since the lowest states are too close to rank with confidence.", "The gap depends on the order: in r²SCAN+rVV10 and on the same k-points, another state, with opposed spins and no net moment, has a gap that is 0.09 eV wider."]}, "run_times": {"this_property": ["Our DFT code, r²SCAN+rVV10 single point with Bader charges (16 atoms, 98 k-points, spin-polarised): 49 s on 16 vCPUs (Intel Xeon)."]}}